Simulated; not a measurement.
{"formula": "Li4Be3(PO4)3Br", "space_group": "P-43n", "property": "phonon spectrum", "method": {"name": "harmonic phonons by finite displacements in r²SCAN", "program": "The DFT code for the forces and phonopy 4.13 for the interpolation, with our own scripts for the force constants and sums", "known_error": "In our tests of r²SCAN on insulators without moments, the highest optical frequency at Γ, without any longitudinal shift, was typically 1.3% from the measured one (91 crystals) and the entropy at 298 K 1.2% (62), with nine in ten within about 6 and 4%, but one soft polar mode was 30% too low."}, "notes": ["The force constants are from frozen waves at 4 distinct wavevectors, on a superlattice that is at least 16 Å across.", "The LO–TO splitting is from Born charges and ε∞ found by perturbation theory with r²SCAN.", "The sums over the modes are given whether or not the crystal survives to each temperature, and leave out anharmonicity and thermal expansion.", "An instability between the calculated wavevectors could be missed, as could a weak one to a uniform strain.", "The Debye temperature is that of a Debye spectrum with the same mean frequency, and can lie far from the usual one, which rests on the sound waves.", "The dispersion's lines are in the reciprocal axes of the conventional cell, and run from Γ up to the wave that doubles the primitive cell. A point with * is interpolated, which is least sure for the lowest branches, and can make a real mode imaginary. At ζ = 0 the longitudinal modes have their shift for that direction. Only the lowest and the highest modes are listed, and … stands for the rest.", "The remaining notes are on the crystal's structure and ground state.", "The gap in r²SCAN is typically 20 to 30% too narrow, by our tests."], "values": {"has_imaginary_modes": false, "highest_frequency_cm-1": 1163, "optical_frequencies_at_gamma_cm-1": [76, 76, 76, 93, 93, 93, 151, 151, 151, 161, 161, 161, 174, 174, 174, 178, 178, 178, 219, 219, 233, 233, 233, 242, 242, 242, 255, 256, 256, 256, 285, 305, 305, 305, 311, 311, 311, 311, 311, 319, 319, 319, 343, 343, 343, 356, 356, 356, 367, 367, 377, 385, 393, 393, 393, 398, 398, 398, 406, 406, 407, 407, 407, 456, 456, 456, 456, 475, 475, 475, 504, 504, 519, 519, 519, 544, 544, 544, 548, 548, 548, 551, 551, 551, 578, 578, 578, 607, 617, 617, 649, 649, 649, 741, 741, 741, 745, 745, 763, 763, 763, 769, 785, 785, 785, 806, 806, 806, 806, 806, 806, 1008, 1034, 1034, 1034, 1034, 1034, 1034, 1038, 1038, 1051, 1051, 1051, 1051, 1071, 1071, 1071, 1074, 1074, 1074, 1134, 1134, 1160, 1160, 1160], "frequencies_at_zone_boundary_cm-1": {"M": [68, 70, 79, 79, 80, 80, 101, 101, 113, 121, 140, 143, 143, 154, 156, 156, 182, 186, 186, 192, 192, 196, 206, 206, 224, 224, 235, 246, 254, 254, 259, 273, 279, 279, 282, 285, 292, 300, 310, 310, 315, 315, 324, 330, 337, 337, 342, 345, 345, 352, 378, 380, 380, 389, 389, 391, 398, 398, 402, 407, 407, 417, 417, 419, 432, 434, 436, 442, 450, 455, 455, 466, 471, 471, 475, 487, 517, 517, 522, 539, 545, 545, 555, 558, 573, 573, 586, 593, 593, 604, 607, 613, 628, 628, 634, 667, 731, 747, 748, 748, 754, 760, 764, 770, 770, 775, 782, 788, 792, 792, 813, 813, 826, 826, 1019, 1027, 1029, 1030, 1030, 1042, 1042, 1042, 1043, 1046, 1047, 1055, 1062, 1062, 1075, 1075, 1085, 1085, 1123, 1139, 1146, 1156, 1162, 1162], "X": [71, 71, 73, 73, 80, 80, 108, 108, 114, 114, 138, 138, 161, 161, 165, 165, 167, 167, 172, 172, 198, 198, 201, 201, 217, 217, 251, 251, 263, 263, 283, 283, 285, 285, 286, 286, 287, 287, 309, 309, 310, 310, 325, 325, 337, 337, 344, 344, 356, 356, 363, 363, 384, 384, 385, 385, 388, 388, 404, 404, 409, 409, 425, 425, 425, 425, 435, 435, 444, 444, 473, 473, 474, 474, 518, 518, 529, 529, 530, 530, 543, 543, 548, 548, 563, 563, 569, 569, 600, 600, 610, 610, 618, 618, 666, 666, 742, 742, 750, 750, 753, 753, 772, 772, 775, 775, 777, 777, 810, 810, 812, 812, 814, 814, 1019, 1019, 1031, 1031, 1039, 1039, 1041, 1041, 1046, 1046, 1048, 1048, 1070, 1070, 1072, 1072, 1078, 1078, 1131, 1131, 1158, 1158, 1159, 1159], "R": [77, 77, 77, 77, 77, 77, 131, 131, 131, 131, 141, 141, 141, 141, 141, 141, 192, 192, 192, 192, 199, 199, 199, 199, 199, 199, 209, 209, 277, 277, 277, 277, 277, 277, 294, 294, 300, 300, 300, 300, 300, 300, 329, 329, 329, 329, 329, 329, 388, 388, 388, 388, 388, 388, 392, 392, 402, 402, 402, 402, 411, 411, 411, 411, 411, 411, 461, 461, 461, 461, 461, 461, 483, 483, 483, 483, 483, 483, 485, 485, 565, 565, 565, 565, 590, 590, 590, 590, 590, 590, 627, 627, 627, 627, 627, 627, 754, 754, 754, 754, 754, 754, 773, 773, 773, 773, 773, 773, 793, 793, 793, 793, 836, 836, 1030, 1030, 1030, 1030, 1030, 1030, 1047, 1047, 1047, 1047, 1047, 1047, 1061, 1061, 1061, 1061, 1104, 1104, 1145, 1145, 1145, 1145, 1145, 1145]}, "dispersion_cm-1": {"(ζ, 0, 0)": {"ζ = 0": [0, 0, 0, 76, 76, 76, 93, 93, 94, 151, 151, 151, 161, 161, 161, 174, 174, 177, 178, 178, 178, 219, 219, 233, 233, 233, 242, 242, 242, 255, 256, 256, 256, "…", 1071, 1071, 1074, 1074, 1074, 1134, 1134, 1153, 1160, 1160, 1160], "ζ = 1/4*": [45, 45, 67, 76, 76, 76, 93, 95, 95, 139, 139, 156, 161, 161, 164, 169, 169, 175, 177, 186, 186, 190, "…", 1132, 1133, 1156, 1159, 1159, 1160], "ζ = 1/2": [71, 71, 73, 73, 80, 80, 108, 108, 114, 114, 138, 138, 161, 161, 165, 165, 167, 167, 172, 172, 198, 198, 201, 201, 217, 217, 251, 251, 263, 263, "…", 1072, 1072, 1078, 1078, 1131, 1131, 1158, 1158, 1159, 1159]}, "(ζ, ζ, 0)": {"ζ = 0": [0, 0, 0, 76, 76, 76, 93, 93, 94, 151, 151, 151, 161, 161, 161, 174, 174, 177, 178, 178, 178, 219, 219, 233, 233, 233, 242, 242, 242, 255, 256, 256, 256, "…", 1071, 1071, 1074, 1074, 1074, 1134, 1134, 1153, 1160, 1160, 1160], "ζ = 1/4*": [51, 58, 73, 77, 79, 79, 94, 99, 114, 132, 135, 144, 154, 157, 161, "…", 1138, 1149, 1158, 1159, 1162], "ζ = 1/2": [68, 70, 79, 79, 80, 81, 101, 101, 113, 121, 140, 143, 143, 154, 156, 156, 182, 186, 186, 192, 192, "…", 1123, 1139, 1146, 1156, 1162, 1162]}, "(ζ, ζ, ζ)": {"ζ = 0": [0, 0, 0, 76, 76, 76, 93, 93, 94, 151, 151, 151, 161, 161, 161, 174, 174, 177, 178, 178, 178, 219, 219, 233, 233, 233, 242, 242, 242, 255, 256, 256, 256, "…", 1071, 1071, 1074, 1074, 1074, 1134, 1134, 1153, 1160, 1160, 1160], "ζ = 1/4*": [64, 64, 74, 74, 79, 81, 98, 98, 131, 131, 131, 141, 152, 152, 156, 156, 174, 187, 187, 187, 191, 196, 196, "…", 1086, 1136, 1136, 1149, 1155, 1155, 1162], "ζ = 1/2": [77, 77, 77, 77, 77, 77, 131, 131, 131, 131, 141, 141, 141, 141, 141, 141, 192, 192, 192, 192, 199, 199, 199, 199, 199, 199, 209, 209, 277, 277, 277, 277, 277, 277, 294, 294, 300, 300, 300, 300, 300, 300, 329, 329, 329, 329, 329, 329, 388, 388, 388, 388, 388, 388, 392, 392, 402, 402, 402, 402, 411, 411, 411, 411, 411, 411, 461, 461, 461, 461, 461, 461, "…", 1030, 1030, 1030, 1030, 1030, 1030, 1047, 1047, 1047, 1047, 1047, 1047, 1061, 1061, 1061, 1061, 1104, 1104, 1145, 1145, 1145, 1145, 1145, 1145]}}, "density_of_states": {"bin_width_cm-1": 100, "percent_of_modes": [5, 11, 11, 15, 13, 10, 5, 9, 4, 0, 13, 4]}, "mean_frequency_cm-1": 532, "mean_frequency_by_element_cm-1": {"Li": 375, "Be": 681, "P": 661, "O": 551, "Br": 87}, "debye_temperature_of_the_mean_frequency_K": 1020, "widest_gap_cm-1": 172, "branch_groups": [{"branches": 6, "range_cm-1": [0, 81], "kinetic_energy_percent": {"Br": 82}}, {"branches": 90, "range_cm-1": [93, 667], "kinetic_energy_percent": {"O": 56, "Li": 26, "P": 11}}, {"branches": 18, "range_cm-1": [731, 836], "kinetic_energy_percent": {"Be": 63, "O": 30}}, {"branches": 12, "range_cm-1": [1008, 1055], "kinetic_energy_percent": {"O": 72, "P": 22}}, {"branches": 6, "range_cm-1": [1061, 1104], "kinetic_energy_percent": {"O": 59, "P": 39}}, {"branches": 6, "range_cm-1": [1123, 1163], "kinetic_energy_percent": {"O": 60, "P": 38}}], "zero_point_energy_meV_per_atom": 98.9, "vibrational_free_energy_meV_per_atom": {"50 K": 99, "100 K": 98, "200 K": 92, "298 K": 81, "600 K": 17, "1000 K": -117}, "vibrational_entropy_J_per_K_mol_atoms": {"50 K": 0.7, "100 K": 2.9, "200 K": 8.2, "298 K": 13.5, "600 K": 26.4, "1000 K": 37.9}, "isochoric_heat_capacity_J_per_K_mol_atoms": {"50 K": 1.7, "100 K": 4.9, "200 K": 11.0, "298 K": 15.2, "600 K": 21.2, "1000 K": 23.4}, "isochoric_specific_heat_at_298_K_J_per_g_K": 0.835, "mean_on_site_force_constant_N_per_m": {"Li": 62, "Be": 268, "P": 1073, "O": 388, "Br": 44}, "rms_displacement_along_one_axis_at_298_K_Å": {"Li": 0.115, "Be": 0.079, "P": 0.065, "O": 0.083, "Br": 0.122}, "rms_displacement_along_one_axis_at_0_K_Å": {"Li": 0.085, "Be": 0.059, "P": 0.039, "O": 0.055, "Br": 0.052}}, "structure": {"cell": {"a": 8.07}, "sites": [["Li", "8e", 0.1828, 0.1828, 0.1828], ["Be", "6c", 0.25, 0.5, 0], ["P", "6d", 0.25, 0, 0.5], ["O", "24i", 0.0814, 0.3639, 0.6444], ["Br", "2a", 0, 0, 0]], "relaxed_in": "r²SCAN", "starting_structure": "a calculated one from the Materials Project"}, "ground_state": {"method": "r²SCAN", "program": "dft", "energy_above_hull_meV_per_atom": 0, "magnetic_order": "none"}, "notes_on_the_results": {"notes": ["The optical frequencies at Γ are without the shift of the longitudinal modes, which takes none above the highest.", "The zone's boundary is listed only where a wave doubles the cell. The softest mode there has 78% of its kinetic energy on Br and 12% on O. Br moves furthest."]}, "run_times": {"this_property": ["r²SCAN single point (46 atoms, 16 k-points): 22 s on 4 vCPUs (AMD EPYC).", "r²SCAN single point, 56 runs: from 8 s (46 atoms, 16 k-points) to 25 s (92 atoms, 2×2×2 k-mesh) on 16 vCPUs (AMD EPYC), summing to 14 min.", "r²SCAN DFPT permittivity and Born charges with their ground state (46 atoms, 3×3×3 k-mesh, further k-points of its own for the field's response): 20 s on 16 vCPUs (AMD EPYC).", "phonopy, phonon spectrum and thermal properties from given force constants (46 atoms): 5 s on 4 vCPUs (AMD EPYC).", "phonopy, phonon density of states from given force constants (46 atoms): 3 s on 4 vCPUs (AMD EPYC).", "phonopy, phonon dispersion from given force constants (46 atoms): 3 s on 4 vCPUs (AMD EPYC).", "Together these used 3.9 vCPU-hours."]}}